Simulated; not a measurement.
{"formula": "YInTeSe", "space_group": "R3m", "property": "surface energy and band edges", "of": {"face": "(1 1 -2 0)", "termination": "YInTeSe, with YInTeSe at 2.12 Å beneath it as cut"}, "method": {"name": "r²SCAN+rVV10 on a slab, with HSE06 for the band edges that are marked so", "program": "dft", "known_error": "In our tests on ten faces, ionisation energies were on average 0.4 eV off in HSE06 and 0.8 in r²SCAN, and up to 1.1 and 1.7 too low (MgO), and seven faces' affinities 0.3 and 0.4 eV off on average, and up to 0.9 and 1.2; the surface energy is untested."}, "notes": ["The cut breaks 3.4 In–Se (3.49 Å), 3.4 In–Te (3.25 Å), 3.4 Y–Se (2.84 Å) and 3.4 Y–Te (3.12 Å) bonds per nm², for the two new faces together.", "The slab is bare and stoichiometric. A learned potential (PET-OMat) chose its cut and starting positions, from which r²SCAN+rVV10 relaxed it, with its middle held. A reconstruction may have been missed.", "The values leave out spin–orbit coupling.", "The remaining notes are on the crystal's structure and ground state.", "Without spin–orbit coupling, a narrow gap in r²SCAN+rVV10 of a compound of Sb, Te, Hg or Tl can be too wide as well as too narrow."], "values": {"surface_energy_J_per_m2": 0.63, "ionisation_energy_eV": 3.8, "electron_affinity_eV": 3.22, "ionisation_energy_hse06_eV": 3.84, "electron_affinity_hse06_eV": 3.0, "gap_at_face_eV": 0.59, "tensile_surface_stress_averaged_over_directions_N_per_m": 0.4, "outer_atoms_move_out_from_slab_middle_A": {"Y": -0.37, "In": 0.35, "Se": 0.03, "Te": 0.2}}, "structure": {"cell": {"a": 4.239, "c": 23.971}, "sites": [["Y", "3a", 0, 0, 0], ["In", "3a", 0, 0, 0.1639], ["Te", "3a", 0, 0, 0.5862], ["Se", "3a", 0, 0, 0.3932]], "relaxed_in": "r²SCAN+rVV10", "starting_structure": "a calculated one from the Alexandria database", "slab": {"atoms": 40, "thickness_A": 21.2, "surface_cell": {"a": 7.34, "b": 8.36, "gamma": 73.0}}}, "ground_state": {"method": "r²SCAN+rVV10", "program": "dft", "energy_above_hull_meV_per_atom": 79, "magnetic_order": "none"}, "run_times": {"this_property": ["The learned potential PET-OMat, first guess at the structure, which DFT may not use (4 atoms): 13 s on 4 vCPUs (AMD EPYC).", "The learned potential PET-OMat, screening and relaxations of candidate slabs, 6 runs (at most 128 atoms): from 33 s (1 face) to 2.5 min (12 faces) on 16 vCPUs, summing to 5.9 min.", "r²SCAN+rVV10 single point, 19 runs: from 20 s (4 atoms, 1,820 k-points) to 11 min (80 atoms, 35 k-points, cell with vacuum) on 16 vCPUs, summing to 48 min.", "r²SCAN+rVV10 single point, 9 runs: from 17 s (4 atoms, 256 k-points) to 52 s (28 atoms, 6 k-points, cell with vacuum) on 4 vCPUs (Intel Xeon), summing to 4.9 min.", "r²SCAN+rVV10 relaxation in a fixed cell, 2 runs (9 k-points, cell with vacuum): 36 s (28 atoms, 5 steps) and 74 s (40 atoms, 6 steps) on 16 vCPUs (Intel Xeon).", "r²SCAN+rVV10 single point with band energies (40 atoms, 16 k-points, bands at 20 k-points, cell with vacuum): 2.5 min on 16 vCPUs (Intel Xeon).", "r²SCAN+rVV10 single point with band energies (4 atoms, 196 k-points, bands at 1 k-point): 9 s on 4 vCPUs (Intel Xeon).", "HSE06 single point with band energies (4 atoms, 196 k-points, bands at 1 k-point): 19 s on 16 vCPUs (Intel Xeon).", "HSE06 single point (28 atoms, 6 k-points, cell with vacuum): 2.4 min on 16 vCPUs (Intel Xeon).", "Together these used 17 vCPU-hours.", "These runs were for 9 cuts of its faces together."]}}